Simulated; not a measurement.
{"formula": "BaAu2P4", "space_group": "Fddd", "property": "surface energy and band edges", "of": {"face": "(0 1 3)", "termination": "P, with P at 0.15 Å and BaAu2 at 0.86 Å beneath it as cut"}, "method": {"name": "r²SCAN on a slab, with HSE06 for the band edges that are marked so", "program": "dft", "known_error": "In our tests on ten faces, ionisation energies were on average 0.4 eV off in HSE06 and 0.8 in r²SCAN, and up to 1.1 and 1.7 too low (MgO), and seven faces' affinities 0.3 and 0.4 eV off on average, and up to 0.9 and 1.2; the surface energy is untested."}, "notes": ["The band edges given are the crystal's own.", "Broken P–P bonds may be left dangling, and a face that rebonds can have a far lower energy and other band edges.", "The surface stress is rough: in our test on one face of a metal, it went from 0.8 to 1.9 N/m with the mesh and the thickness.", "The slab is bare and stoichiometric. A learned potential (PET-OMat) chose its cut and starting positions, from which r²SCAN relaxed it, with its middle held. A reconstruction may have been missed.", "The values leave out spin–orbit coupling."], "caution": "Some of these results are doubtful; see the notes after them.", "structure": {"origin_choice": 2, "cell": {"a": 6.456, "b": 9.061, "c": 22.313}, "sites": [["Ba", "8a", 0.125, 0.125, 0.125], ["Au", "16g", 0.125, 0.125, 0.2892], ["P", "32h", 0.0638, 0.0116, 0.546]], "relaxed_in": "r²SCAN", "starting_structure": "a measured one from the Crystallography Open Database", "slab": {"atoms": 84, "thickness_A": 17.2, "surface_cell": {"a": 6.46, "b": 17.58, "gamma": 90.0}}}, "values": {"surface_energy_J_per_m2": 0.57, "ionisation_energy_eV": 4.21, "electron_affinity_eV": 3.75, "ionisation_energy_hse06_eV": 4.37, "electron_affinity_hse06_eV": 3.69, "work_function_eV": 4.28, "gap_at_face_eV": 0.0, "tensile_surface_stress_averaged_over_directions_N_per_m": 0.4, "outer_atoms_move_out_from_slab_middle_A": {"P": -0.25}}, "ground_state": {"method": "r²SCAN", "program": "dft", "energy_above_hull_meV_per_atom": 0, "magnetic_order": "none"}, "notes_on_the_results": {"notes": ["Relaxing forms new P–P bonds of 2.14 Å in place of severed ones.", "The face has states of its own at the Fermi level. Moments or a larger reconstruction could open a gap and lower the energy.", "HSE06 was run on a mesh that is coarse for a slab with no gap, so its band edges are less sure.", "The cut breaks 5.3 P–P (2.20 to 2.22 Å) and 3.5 Ba–P (3.49 Å) bonds per nm², besides 7.0 Ba–Au (3.38 to 3.66 Å) and 3.5 Ba–P (3.94 Å) contacts, for the two new faces together.", "The remaining notes are on the crystal's structure and ground state.", "In r²SCAN, a gap as narrow as this crystal's is often half the real one, or less."]}, "run_times": {"this_property": ["The learned potential PET-OMat, first guess at the structure, which DFT may not use (14 atoms): 11 s on 4 vCPUs (Intel Xeon).", "The learned potential PET-OMat, screening and relaxations of candidate slabs, 3 runs (at most 128 atoms): from 1.7 min (1 face) to 7.8 min (12 faces) on 16 vCPUs (Intel Xeon), summing to 11 min.", "r²SCAN relaxation in a fixed cell, 8 runs (cell with vacuum): from 24 s (28 atoms, 12 k-points, 5 steps) to 2.6 min (70 atoms, 18 k-points, 7 steps) on 16 vCPUs (AMD EPYC), summing to 11 min.", "r²SCAN single point, 11 runs: from 20 s (28 atoms, 20 k-points, cell with vacuum) to 2.9 min (84 atoms, 36 k-points, cell with vacuum) on 16 vCPUs (AMD EPYC), summing to 13 min.", "r²SCAN single point (28 atoms, 6 k-points, cell with vacuum): 38 s on 4 vCPUs (AMD EPYC).", "r²SCAN single point with band energies, 2 runs (cell with vacuum): 59 s (56 atoms, 20 k-points, bands at 14 k-points) and 3.4 min (70 atoms, 36 k-points, bands at 17 k-points) on 16 vCPUs (AMD EPYC).", "r²SCAN single point with band energies, 2 runs (14 atoms, bands at 1 k-point): 12 s (63 k-points) and 16 s (72 k-points) on 4 vCPUs (AMD EPYC).", "HSE06 single point with band energies (14 atoms, 63 k-points, bands at 5 k-points): 41 s on 16 vCPUs (AMD EPYC).", "HSE06 single point (28 atoms, 6 k-points, cell with vacuum): 6.5 min on 16 vCPUs (AMD EPYC).", "HSE06 single point, 2 runs (8 k-points, cell with vacuum): 4.7 min (42 atoms) and 10 min (56 atoms) on 16 vCPUs (AMD EPYC).", "Together these used 17 vCPU-hours.", "These runs were for 3 cuts of its faces together."]}}